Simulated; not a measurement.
{"formula": "Bi7Ta3O18", "space_group": "P1", "property": "point defect", "of": {"defect": "Pb on Bi's site", "site": ["Bi", "1a", 0.9013, 0.7033, 0.4116]}, "method": {"name": "DD-RSH-CAM supercell at one k-point, with the atoms held where r²SCAN left them after a search in PBEsol, and corrected for its size", "program": "VASP 6.6.1, with our DFT code for the band gap and the permittivities, and pydefect 0.10.1 for the correction", "known_error": "Four deep acceptors' levels were 0.4 to 1.2 eV deeper than measured."}, "notes": ["Spin–orbit coupling is left out, and could move a level in the 6p shell of Pb by half an eV or more, though hardly one in its 6s shell.", "Only the nearest neighbours are listed, so longer bonds may be left out.", "The remaining notes are on the crystal's structure and ground state.", "With spin–orbit coupling a gap in r²SCAN is usually too narrow, so it needn't be nearer the real one than the gap without."], "caution": "Some of these results are doubtful; see the notes after them.", "values": {"host_band_gap_eV": 4.21, "stable_charges": null, "transition_levels": [{"charges": "+1/-1", "above_valence_band_eV": null, "below_conduction_band_eV": null}]}, "structure": {"cell": {"a": 6.655, "b": 7.613, "c": 16.687, "alpha": 103.15, "beta": 94.23, "gamma": 90.06}, "sites": [["Bi", "1a", 0, 0, 0], ["Bi", "1a", 0.0025, 0.4811, 0.9764], ["Bi", "1a", 0.132, 0.0336, 0.5845], ["Bi", "1a", 0.1297, 0.5413, 0.6197], ["Bi", "1a", 0.2998, 0.9045, 0.7992], ["Bi", "1a", 0.3573, 0.3889, 0.7959], ["Bi", "1a", 0.4681, 0.7556, 0.016], ["Bi", "1a", 0.4751, 0.2534, 0.0173], ["Bi", "1a", 0.6162, 0.8046, 0.616], ["Bi", "1a", 0.6292, 0.2927, 0.5884], ["Bi", "1a", 0.669, 0.0984, 0.2009], ["Bi", "1a", 0.7206, 0.5939, 0.1897], ["Bi", "1a", 0.9013, 0.7033, 0.4116], ["Bi", "1a", 0.9587, 0.2159, 0.4048], ["Ta", "1a", 0.1915, 0.8427, 0.188], ["Ta", "1a", 0.1952, 0.341, 0.1902], ["Ta", "1a", 0.418, 0.4611, 0.4167], ["Ta", "1a", 0.4237, 0.9566, 0.4119], ["Ta", "1a", 0.828, 0.6462, 0.7936], ["Ta", "1a", 0.8334, 0.1417, 0.7908], ["O", "1a", 0.1228, 0.579, 0.7598], ["O", "1a", 0.1276, 0.1781, 0.7781], ["O", "1a", 0.1179, 0.505, 0.434], ["O", "1a", 0.1239, 0.9272, 0.4443], ["O", "1a", 0.1348, 0.5978, 0.2007], ["O", "1a", 0.1625, 0.3143, 0.0606], ["O", "1a", 0.1655, 0.739, 0.0616], ["O", "1a", 0.2421, 0.0777, 0.1605], ["O", "1a", 0.2882, 0.8222, 0.6656], ["O", "1a", 0.303, 0.9275, 0.2993], ["O", "1a", 0.3086, 0.9812, 0.9652], ["O", "1a", 0.3179, 0.3677, 0.2978], ["O", "1a", 0.316, 0.4717, 0.9347], ["O", "1a", 0.333, 0.3243, 0.6473], ["O", "1a", 0.3575, 0.2192, 0.4375], ["O", "1a", 0.4568, 0.9779, 0.5372], ["O", "1a", 0.4601, 0.563, 0.5369], ["O", "1a", 0.4711, 0.6983, 0.3952], ["O", "1a", 0.4912, 0.3664, 0.156], ["O", "1a", 0.4913, 0.7872, 0.1577], ["O", "1a", 0.5472, 0.1005, 0.8026], ["O", "1a", 0.553, 0.7032, 0.8035], ["O", "1a", 0.6449, 0.0378, 0.0725], ["O", "1a", 0.6947, 0.0068, 0.4012], ["O", "1a", 0.6992, 0.4034, 0.4058], ["O", "1a", 0.7378, 0.5294, 0.0644], ["O", "1a", 0.7766, 0.5397, 0.6687], ["O", "1a", 0.7744, 0.1382, 0.6723], ["O", "1a", 0.798, 0.41, 0.8208], ["O", "1a", 0.8812, 0.7813, 0.5385], ["O", "1a", 0.8872, 0.8817, 0.764], ["O", "1a", 0.9038, 0.1604, 0.912], ["O", "1a", 0.9113, 0.8939, 0.197], ["O", "1a", 0.9153, 0.2987, 0.2016], ["O", "1a", 0.9311, 0.7474, 0.9066], ["O", "1a", 0.9693, 0.2572, 0.533]], "relaxed_in": "r²SCAN", "starting_structure": "a measured one from the Crystallography Open Database"}, "ground_state": {"method": "r²SCAN", "program": "our DFT code", "energy_above_hull_meV_per_atom": 3, "magnetic_order": "none"}, "notes_on_the_results": {"notes": ["Charges from +1 to −1 were calculated, in a supercell of 112 atoms whose images lie 10.1 Å apart. There, at one mean-value k-point, away from Γ, VASP relaxed nine defect structures with PBEsol, and then, with r²SCAN, the best at each charge that the defect held. A relaxation stops, often at its first step in the second functional, once it is predicted to gain under 4 meV more in the first or 8 meV in the second, and that gain is counted. One that runs out of steps may have up to 50 meV left. The size correction (after Kumagai and Oba) uses a static permittivity of 36 to 100 by axis. Of three sites it is on the one that is lowest at a charge of −1, by 0.12 and 0.18 eV in PBEsol. Its other charges were started only there, and on another site its levels may differ. Of the 14 sites that Bi has, only three were calculated.", "VASP then ran DD-RSH-CAM on two of the defect's structures and on the perfect cell, with the atoms held. Those are the states that were stable in r²SCAN or might become so, and the hybrid hasn't tested any other charge. The valence-band top is the perfect cell's highest level, moved by r²SCAN's step from its k-point to the true top, and the gap of 4.2 eV is DD-RSH-CAM's by our DFT code. These values leave out spin–orbit coupling, which narrows the ground state's gap by 0.33 eV. DD-RSH-CAM's share of exact exchange falls from 100% at short range to 18% at long range, which is the inverse of the crystal's electronic permittivity, and is half way between at 0.4 Å. Where a band edge is made of d levels whose shell isn't full, DD-RSH-CAM's gap can be far too wide: by 1 to 3 eV in the monoxides from MnO to NiO (Liu et al., 2020, J. Phys.: Condens. Matter 32, 015502). In our tests it is 0.7 eV too wide in TiO₂, whose shell is empty, and in LiCoO₂, whose cobalt has no moment, it is 6.5 eV where HSE06 gives 4.2.", "The study in r²SCAN has these doubts. At a charge of +1, but for the move of the valence-band top to HSE06's, holes are bound hardly more deeply than in the perfect crystal, if at all, and may lie on the host. So that charge isn't counted. Whether a charge more positive than 0 is stable isn't known, since that turns on an energy that this method can't give. The hybrid ran only on its structures, so a level beside a charge of +1 isn't settled here either.", "As the Fermi level rises through the gap, the defect's charge seems to go from +1 to −1. (+1/−1) isn't settled: at a charge of 0, the search for a trapped hole found only one that has at most a quarter of its orbital on any one atom, and whose depth this method can't give. Such a carrier can still be a small polaron that one atom shares with its neighbours. By r²SCAN or r²SCAN+rVV10, with the self-interaction taken out, most that we examined had over two thirds of their orbital on seven atoms. Whatever that state's energy, the charges +1 and −1 cross 1.18 eV above the valence-band top and 3.03 eV below the conduction-band bottom, so the acceptor level is at least that deep. The charge of +1 may not be stable at all, since the state at a charge of 0 may lie lower.", "Counting from the valence-band top, the study from r²SCAN's energies, in HSE06's gap of 3.7 eV, has (+1/−1) unsettled at 0.89 eV. Not all of that study's levels are settled.", "At a charge of −1, it has 5 O at 2.28 to 2.74 Å, where Bi had 5 O at 2.08 to 2.72 Å. At a charge of +1, it has 6 O at 2.31 to 2.80 Å, where Bi had 6 O at 2.08 to 2.86 Å.", "At a charge of +1, DD-RSH-CAM leaves a force of 0.8 eV/Å, net of any in the perfect cell, on an atom, so that state might gain up to some tenths of an eV by relaxing.", "The remaining notes are on the crystal's structure and ground state.", "The ground state's band edges weren't searched for again with spin–orbit coupling, so its gap with that may be too wide.", "Without spin–orbit coupling, a wide gap in r²SCAN of an oxide of Bi is typically within about 10% of the measured edge of absorption."]}, "run_times": {"this_property": ["Our DFT code, r²SCAN DFPT permittivity and Born charges with their ground state (56 atoms, 12 k-points, further k-points of its own for the field's response): 2.6 min on 16 vCPUs (AMD EPYC).", "Our DFT code, RPA@r²SCAN dielectric matrix at one q-point with its ground state (56 atoms, 2 k-points, 3,425 empty bands, 100 eV screening cutoff): 6.8 min on 16 vCPUs (AMD EPYC).", "Our DFT code, DD-RSH-CAM single point (56 atoms, 9 k-points): 6.6 min on 32 vCPUs (AMD EPYC).", "Our DFT code, DD-RSH-CAM's screened stand-in single point with band energies (56 atoms, 9 k-points, bands at 3 k-points): 9.2 min on 32 vCPUs (AMD EPYC).", "Our DFT code, r²SCAN single point (56 atoms, 12 k-points): 28 s on 16 vCPUs (AMD EPYC).", "Our DFT code, HSE06 single point with band energies (56 atoms, 9 k-points, bands at 3 k-points): 6.4 min on 32 vCPUs (AMD EPYC).", "Our DFT code, r²SCAN single point with band energies (56 atoms, 32 k-points, bands at 4 k-points): 45 s on 16 vCPUs (AMD EPYC).", "Our DFT code, r²SCAN DFPT Γ-point phonons, permittivity and Born charges with their ground state (56 atoms, 12 k-points, further k-points of its own for the field's response): 12 min on 16 vCPUs (AMD EPYC).", "pydefect, finite-size charge corrections, 19 runs: 2 to 8 s each on 4 vCPUs, summing to 68 s.", "Its runs, timed or not, include those on the perfect crystal, and the semilocal search for the defect's structures."]}}